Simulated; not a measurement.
{"step": "a step that breaks S232–H234 and forms Si122–H234, which the search gave in place of Si• + H₂S → Si–SH + H", "site": "a dangling bond on Si, backed by two O and one Si", "place": "1.4 Å into the amorphous SiO₂ from interface 1, Si(110) under SiO₂", "stack": "SiO₂ on Si(110)", "model": "The clean cell has 231 atoms and is 10.9 × 11.5 Å in the plane. It repeats 19 Å of Si and 12 Å of amorphous SiO₂, with no vacuum. In the plane the Si has r²SCAN's lattice constant (a = 5.444 Å). The film is one small, fully bonded network of about 2.3 g/cm³, which stands in for the glass. The channel's atoms with one, two and three bonds to O number 10, 1 and 0 at interface 1, and 10, 0 and 0 at interface 2. The cell is one of 48 networks that were annealed by switching bonds under a model of springs, with six H atoms on chosen sorts of site. The learned potential PET-MAD relaxed the lowest, and r²SCAN chose among eight for a low energy, a clean gap, a small field in the channel and a usual density. The cell was aged until 47 anneals and pushes with PET-MAD proposed nothing that r²SCAN put 0.01 eV lower. r²SCAN then relaxed its atoms and its period. A real interface has many local structures, and this is only one.", "method": "Plane-wave PAW DFT in our DFT code, with waves that fade out about a cutoff of 510 eV and end at 561, the one k-point (¼, ¼, ¼) and 0.01 eV of Gaussian smearing. A model of springs sketched routes for this step, with its possible partners and the sides from which they meet. PET-MAD and another learned potential followed those, and proposed 8 routes. The meta-GGA r²SCAN took a single point at each one's top, and relaxed the ends of each, with all atoms free in a fixed lattice. It ran a climbing-image nudged elastic band of five inner images on 3 of them, and the one with about the lowest top is given, with a preference for the named bonds and for low ends. The screened hybrid HSE06 then relaxed that route's ends and band again. The values in the double range-separated hybrid HISS and the long-range corrected hybrid LC-ωPBE are single points on HSE06's structures. The values in r²SCAN+rVV10 and the GGA RPBE are single points on r²SCAN's structures. The periodic images of each stage's fitted dipole are removed by this study's own model of layered dielectrics. Every functional's start, top and end were solved with a search for lower electronic states. This is one step at one site of one model, and another mechanism can be lower. The energies have no vibrations, tunnelling or temperature.", "known_errors": "Against 10 measured activation energies of H₂'s reaction with dangling bonds and of the H's loss, with zero-point terms, HSE06 was 0.35 eV off on average (16% of their size). That missed our marks, but beat predicting no change between like cases. The others' mean misses were: HISS 0.36 eV (17%), r²SCAN 0.39 eV (18%). At the Si and Ge of a channel, its barriers counted from H₂ in the gas were on average 0.33 eV too low (21%), and its energies to free an H atom 0.48 eV too high (18%). Some of the measured barriers count from H₂ dissolved in the oxide, which could move that first error by 0.1 eV (6%) either way. Those are all in Si, SiGe, SiC or SiO₂, and no other material's, passivant's or step's energy was checked. In 162 cases drawn at random, a wider search from another seed found a top over 0.1 eV lower in r²SCAN for 11, by up to 1.05 eV (65% of its barrier). In 124 cases, VASP's r²SCAN barrier on the same structures differed by 0.01 eV on average (0.9%). A site alone was relaxed once from the clean stack's structure, with no search for lower forms. ", "notes": ["The path was begun for the named step, so a more direct one between these ends can be much lower.", "In HSE06 and r²SCAN the step between the relaxed ends differs from its name, as Si122–S232 is parted at both ends.", "In HSE06 and r²SCAN the H that is given off ends bonded to Si122, and not as a free atom.", "In r²SCAN another route's start, with the reactants placed otherwise, lies 0.23 eV under this one's, so the barrier from there is that much higher.", "In r²SCAN another route's end, with the products placed otherwise, lies 0.27 eV under this one's, so the barrier from there is that much higher."], "conventions": "The reaction energy is the end's less the start's. Each is this route's own local minimum, with the reactants or the products side by side, and their lowest form can lie well under it. Atoms keep their numbers in the clean stack, but for added ones and the site's own H, which follow those, and z runs across the layers. Each near atom is given in one periodic image, so a bond may cross the cell's edge. An IAO charge is an atom's charge in our DFT code's intrinsic atomic orbitals.", "bonds_in_HSE06": {"broken": ["S232–H234"], "formed": ["Si122–H234"]}, "barrier_eV": {"HSE06": 0.21, "HISS": 0.27, "LC-ωPBE": 0.31, "r²SCAN": 0.18, "r²SCAN+rVV10": 0.18, "RPBE": 0.17}, "reverse_barrier_eV": {"HSE06": 0.34, "HISS": 0.49, "LC-ωPBE": 0.57, "r²SCAN": 0.36, "r²SCAN+rVV10": 0.37, "RPBE": 0.31}, "reaction_energy_eV": {"HSE06": -0.13, "HISS": -0.23, "LC-ωPBE": -0.25, "r²SCAN": -0.18, "r²SCAN+rVV10": -0.19, "RPBE": -0.14}, "eV over the neutral dangling bond alone and H₂S in the gas": {"start": {"HSE06": 0.8, "HISS": 0.7, "LC-ωPBE": 0.75, "r²SCAN": 0.57, "r²SCAN+rVV10": 0.25, "RPBE": 1.54}, "top": {"HSE06": 1.01, "HISS": 0.96, "LC-ωPBE": 1.06, "r²SCAN": 0.74, "r²SCAN+rVV10": 0.43, "RPBE": 1.71}, "end": {"HSE06": 0.67, "HISS": 0.47, "LC-ωPBE": 0.49, "r²SCAN": 0.39, "r²SCAN+rVV10": 0.06, "RPBE": 1.4}}, "agreement_of_the_functionals": {"spread_of_the_barrier": "0.14 eV, or 67% of HSE06's barrier", "all_give_the_reaction_energy_one_sign": true}, "paths": {"HSE06": {"distance_along_it_angstrom": [0.0, 0.73, 1.39, 2.11, 2.78, 3.44, 4.14], "uncorrected_energy_eV": [0.0, 0.03, 0.21, 0.06, -0.03, -0.1, -0.13], "lengths_angstrom": {"Si122–S232": [3.22, 3.15, 2.92, 3.11, 3.23, 3.27, 3.3], "Si122–H234": [2.23, 2.09, 1.61, 1.48, 1.47, 1.47, 1.47], "S232–H234": [1.35, 1.37, 1.71, 2.54, 2.94, 3.15, 3.22]}}, "r²SCAN": {"distance_along_it_angstrom": [0.0, 0.74, 1.47, 2.15, 2.75, 3.56, 4.14], "uncorrected_energy_eV": [0.0, 0.01, 0.18, 0.05, -0.04, -0.16, -0.18], "lengths_angstrom": {"Si122–S232": [3.2, 3.17, 2.94, 3.11, 3.2, 3.24, 3.29], "Si122–H234": [2.17, 2.08, 1.6, 1.48, 1.47, 1.47, 1.47], "S232–H234": [1.36, 1.37, 1.74, 2.51, 2.87, 3.15, 3.24]}}}, "hydrogen's_vibrations_in_r²SCAN": {"moving_atoms_with_all_others_held": ["H234"], "harmonic_modes_per_cm": {"start": [457, 993, 2323], "top": ["706i", 812, 1573], "end": [756, 832, 2227]}, "zero_point_energy_to_add_eV": {"barrier": {"H": -0.086, "D": -0.061}, "reverse_barrier": {"H": -0.089, "D": -0.063}, "reaction_energy": {"H": 0.003, "D": 0.002}}}, "rates": {"about": "Estimates as (kT/h) exp(−barrier/kT), with any zero-point term above, and with no entropy or tunnelling. They are for atoms that already lie as at that end, so the supply of a reactant isn't in them. A barrier under 0.15 eV has none, nor has a path with no top between its ends, or an end that is held or that lies over a dip. The isotope ratio is from the harmonic partition functions of the modes above. An error of 0.1 eV is a factor of 18 at 125 °C, and of 6 at 400 °C.", "forward at 125 °C": {"log10_per_second": {"HISS": 10.6, "LC-ωPBE": 10.1}, "spread_in_decades": 0.5, "rate_over_that_with_D_for_every_moving_H": 2.4}, "forward at 400 °C": {"log10_per_second": {"HISS": 11.8, "LC-ωPBE": 11.5}, "spread_in_decades": 0.3, "rate_over_that_with_D_for_every_moving_H": 1.8}, "reverse at 125 °C": {"log10_per_second": {"HSE06": 9.7, "HISS": 7.8, "LC-ωPBE": 6.8, "r²SCAN": 9.5, "r²SCAN+rVV10": 9.4, "RPBE": 10.1}, "spread_in_decades": 3.3, "rate_over_that_with_D_for_every_moving_H": 2.3}, "reverse at 400 °C": {"log10_per_second": {"HSE06": 11.3, "HISS": 10.1, "LC-ωPBE": 9.5, "r²SCAN": 11.1, "r²SCAN+rVV10": 11.0, "RPBE": 11.5}, "spread_in_decades": 2.0, "rate_over_that_with_D_for_every_moving_H": 1.8}}, "electrons_in_HSE06": {"gap of Si, eV": 1.13, "start": {"iao_charges": {"S232": -0.11, "H233": 0.12, "H234": 0.07, "Si122": 1.0}, "hirshfeld_spins": {"Si122": 0.51, "Si113": 0.12}, "localised orbitals over the valence edge of Si": [{"eV": -1.71, "spin": "down", "filling": 1.0, "largest_shares": {"S232": 0.37}}, {"eV": 0.03, "spin": "up", "filling": 1.0, "largest_shares": {"Si122": 0.35, "Si113": 0.14, "H234": 0.09}}]}, "top": {"iao_charges": {"S232": -0.17, "H233": 0.11, "H234": -0.04, "Si122": 1.14}, "hirshfeld_spins": {"S232": 0.47, "Si122": 0.22, "Si113": 0.07}, "localised orbitals over the valence edge of Si": [{"eV": -1.49, "spin": "down", "filling": 1.0, "largest_shares": {"S232": 0.27}}, {"eV": -0.36, "spin": "up", "filling": 1.0, "largest_shares": {"S232": 0.17, "H234": 0.11, "Si122": 0.08, "Si113": 0.07}}, {"eV": 1.48, "spin": "down", "filling": 0.0, "largest_shares": {"S232": 0.26, "H234": 0.15, "Si122": 0.14, "Si113": 0.09}}]}, "end": {"iao_charges": {"S232": -0.08, "H233": 0.11, "H234": -0.15, "Si122": 1.18}, "hirshfeld_spins": {"S232": 0.81}, "localised orbitals over the valence edge of Si": [{"eV": -1.42, "spin": "down", "filling": 1.0, "largest_shares": {"S232": 0.34}}, {"eV": 1.35, "spin": "down", "filling": 0.0, "largest_shares": {"S232": 0.67}}]}}, "ends_in_HSE06": {"start": [{"atom": "S232", "bonds_angstrom": {"H233": 1.336, "H234": 1.353}, "bond_angles_degrees": [91.7]}, {"atom": "H233", "bonds_angstrom": {"S232": 1.336}}, {"atom": "H234", "bonds_angstrom": {"S232": 1.353}}, {"atom": "Si122", "bonds_angstrom": {"O189": 1.616, "O228": 1.623, "Si113": 2.307}, "bond_angles_degrees": [110.7, 112.0, 113.0]}], "end": [{"atom": "S232", "bonds_angstrom": {"H233": 1.336}}, {"atom": "H233", "bonds_angstrom": {"S232": 1.336}}, {"atom": "H234", "bonds_angstrom": {"Si122": 1.472}}, {"atom": "Si122", "bonds_angstrom": {"H234": 1.472, "O228": 1.618, "O189": 1.631, "Si113": 2.319}, "bond_angles_degrees": [104.7, 107.2, 107.8, 111.3, 112.0, 113.2]}]}, "near_atoms_in_HSE06_angstrom": {"start": {"H234": [0.06, 0.24, 0.73], "Si122": [0.6, 0.3, -1.43], "S232": [0.87, -0.18, 1.74], "H233": [1.91, 0.5, 1.24], "O228": [1.38, 1.65, -0.96], "O189": [1.43, -1.04, -1.09], "O202": [-1.58, -1.49, 1.19], "Si130": [-2.63, -0.39, 1.75], "O163": [-2.27, 1.2, 1.89], "H129": [0.74, 1.69, 2.88], "Si113": [0.0, 0.35, -3.66], "Si157": [2.23, -2.39, -1.44], "O175": [-3.78, -0.42, 0.59], "O193": [-2.09, 2.46, -2.22], "Si154": [2.05, 3.09, -1.24], "O182": [2.67, -3.1, -0.07], "O128": [1.07, 2.53, 3.25], "O222": [2.17, 3.8, 0.2], "Si118": [-1.22, 2.36, -3.62], "O160": [3.47, 1.75, 2.31], "O225": [-0.37, -0.53, 4.51], "O178": [2.25, -0.76, 4.2], "O171": [4.83, 0.7, 0.3], "Si140": [2.67, 2.75, 3.3], "O165": [4.3, -0.7, 2.48], "Si150": [4.68, 0.78, 1.91], "Si131": [3.85, -0.94, 4.03]}, "top, those over 0.1 Å from the start": {"H234": [0.0, 0.0, 0.0], "Si122": [0.78, 0.28, -1.38], "S232": [0.8, -0.22, 1.49], "H233": [1.82, 0.54, 1.07], "O228": [1.35, 1.75, -1.03], "O189": [1.91, -0.87, -1.3], "H129": [0.68, 1.68, 2.74], "Si157": [2.36, -2.4, -1.46], "O128": [1.03, 2.44, 3.22]}, "end, those over 0.1 Å from the start": {"H234": [-0.78, 0.28, -0.67], "Si122": [0.53, 0.29, -1.35], "S232": [1.09, -0.73, 1.75], "H233": [2.36, -0.57, 1.39], "O228": [1.32, 1.62, -0.88], "O189": [1.29, -1.1, -0.93], "H129": [0.88, 1.48, 2.57], "O175": [-3.67, -0.42, 0.54], "O128": [1.11, 2.26, 3.1], "O160": [3.57, 1.72, 2.25], "O178": [2.31, -0.68, 4.2], "O171": [4.89, 0.6, 0.28], "Si140": [2.67, 2.63, 3.23], "Si150": [4.76, 0.72, 1.89]}}, "other_routes_in_r²SCAN": ["Its top lies 0.03 eV over the given one's, and in it Si122–S232 doesn't change as named.", "Its top lies 0.05 eV over the given one's, and in it Si122–S232 doesn't change as named."], "run_times": ["r²SCAN relaxation in our DFT code (231 atoms): 48 s on 16 vCPUs (AMD EPYC).", "r²SCAN single point with a search for lower states in our DFT code, 5 runs (230 to 233 atoms): 91 to 334 s each on 16 vCPUs (AMD EPYC, AMD EPYC 9755, Intel Xeon, Intel Xeon 6975P-C).", "sketches of the reaction's routes from a model of springs: 6 s on 2 vCPUs (AMD EPYC).", "searches for saddles and their ends with a learned potential, and not DFT (233 atoms): 162 s on one shared H100.", "r²SCAN single point in our DFT code, 8 runs (233 atoms): 54 to 270 s each on 16 vCPUs (AMD EPYC, Intel Xeon).", "r²SCAN relaxation of a reaction's end in our DFT code, 17 runs (230 to 233 atoms): 136 to 1,006 s each on 16 vCPUs (AMD EPYC, AMD EPYC 9755, Intel Xeon).", "search of the reaction's routes with the learned potential PET-MAD (233 atoms): 1,276 s on 16 vCPUs (AMD EPYC).", "r²SCAN elastic band in our DFT code, 3 runs (233 atoms): 1,387 to 4,359 s each on 16 vCPUs (AMD EPYC, Intel Xeon).", "HSE06 relaxation in our DFT code (231 atoms): 241 s on 16 vCPUs (AMD EPYC).", "HSE06 single point with a search for lower states in our DFT code, 4 runs (231 to 233 atoms): 33 to 41 s each on one H100.", "HSE06 relaxation of a reaction's end in our DFT code, 2 runs (233 atoms): 914 to 1,193 s each on 16 vCPUs (Intel Xeon).", "HSE06 elastic band in our DFT code (233 atoms): 9,934 s on 32 vCPUs (Intel Xeon).", "HSE06 relaxation of a reaction's end in our DFT code (230 atoms): 15 s on one H200.", "HSE06 single point with a search for lower states in our DFT code (230 atoms): 33 s on one H200.", "HISS single point with a search for lower states in our DFT code, 4 runs (231 to 233 atoms): 45 to 59 s each on one H100.", "HISS single point with a search for lower states in our DFT code (230 atoms): 56 s on one H200.", "RPBE single point with a search for lower states in our DFT code, 5 runs (230 to 233 atoms): 56 to 216 s each on 16 vCPUs (AMD EPYC, AMD EPYC 9755, Intel Xeon 6975P-C).", "r²SCAN+rVV10 single point with a search for lower states in our DFT code, 5 runs (230 to 233 atoms): 77 to 331 s each on 16 vCPUs (AMD EPYC, Intel Xeon, Intel Xeon 6975P-C).", "LC-ωPBE single point with a search for lower states in our DFT code, 4 runs (231 to 233 atoms): 69 to 94 s each on one H100.", "LC-ωPBE single point with a search for lower states in our DFT code (230 atoms): 95 s on one H200.", "r²SCAN displacements of hydrogen in our DFT code, 3 runs (233 atoms): 292 to 307 s each on 16 vCPUs (AMD EPYC)."]}